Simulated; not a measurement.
{"formula": "CaCuF4", "space_group": "I4/mcm", "property": "electric field gradients and quadrupole couplings", "method": {"name": "r²SCAN", "program": "dft", "known_error": "In our tests on 74 crystals, none a known magnet or with a U, 83 quadrupole couplings lay typically 10% from the measured ones, but small ones can be far off, and in four salts with nearly degenerate d orbitals Fe's Mössbauer splittings were mostly 1.6 to 3 times too large."}, "notes": ["The gradients are for atoms at rest. Vzz is the tensor's principal value of largest size. A coupling is the size of eQVzz/h, for the isotope's tabulated quadrupole moment Q (Stone, IAEA, INDC(NDS)-0833, 2021).", "The gradients are those of the magnetic state, whose order, uneven filling of the orbitals or slight distortion can give a site a gradient or an asymmetry that the structure's symmetry forbids. Where it makes a site's atoms differ, the largest is given. An NQR line leaves out the hyperfine field of that order, which would split it.", "The remaining notes are on the crystal's structure and ground state.", "r²SCAN can choose the wrong magnetic order, or give one to a crystal that really has none."], "caution": "The crystal's structure or ground state is in some doubt; see the notes after the results.", "values": {"sites": {"Ca": {"Vzz_1e21_V_per_m2": 1.41, "asymmetry": 0.0, "isotope": "43Ca", "quadrupole_coupling_size_MHz": 1.39, "highest_NQR_line_MHz": 0.299}, "Cu": {"Vzz_1e21_V_per_m2": -14.3, "asymmetry": 0.03, "Vzz_axis": "at right angles to c", "isotope": "63Cu", "quadrupole_coupling_size_MHz": 76.2, "highest_NQR_line_MHz": 38.1}, "F": {"Vzz_1e21_V_per_m2": 8.13, "asymmetry": 0.39}}}, "structure": {"cell": {"a": 5.388, "c": 10.294}, "sites": [["Ca", "4a", 0, 0, 0.25], ["Cu", "4d", 0, 0.5, 0], ["F", "16l", 0.1787, 0.6787, 0.1278]], "relaxed_in": "r²SCAN", "starting_structure": "a measured one from the Crystallography Open Database"}, "ground_state": {"method": "r²SCAN", "program": "dft", "energy_above_hull_meV_per_atom": 0, "magnetic_order": "antiferromagnetic"}, "notes_on_the_results": {"notes": ["By Löwdin's projections, Cu's d orbitals hold 9.18 electrons, and dxy + dx²−y² − (dxz + dyz)/2 − dz² is −0.71, with z along the axis of Vzz. These counts move charge from anions to cations, so they compare only between sites with like neighbours, and to about 0.03 electron. A positive imbalance makes Vzz more positive, but uneven p orbitals, which aren't counted, often outweigh it.", "The remaining notes are on the crystal's structure and ground state.", "Without a U, the gap in r²SCAN of a compound with moments on an open d shell can be several times too narrow."]}, "run_times": {"this_property": ["r²SCAN single point with electric field gradients (24 atoms, 128 k-points, spin-polarised): 8 s on 16 vCPUs (AMD EPYC).", "r²SCAN single point (24 atoms, 128 k-points, spin-polarised): 18 s on 16 vCPUs (Intel Xeon).", "Together these used 6.9 vCPU-minutes."]}}